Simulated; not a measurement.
{"material": "amorphous SiO₂/largely crystalline HfO₂ with an oxide layer of 75% Tl and 25% Sc", "family": "dipole layers between amorphous silica and largely crystalline hafnia", "design": {"dopant": "Sc", "codopant": "Tl", "share": 75}, "added_cations_1e14_per_cm2": {"Sc": 1.81, "Tl": 5.44}, "method": "Learned potentials made this structure. NEP89 quenched the two films, and PET-MAD relaxed them, and then, with every mass set to 25 u, melted the middle of the stack at 5000 K, held it at 3200 K for 4.5 ps, cooled it to 1400 K in 9 ps and then to 100 K, and relaxed it. r²SCAN at 500 eV (PAW, Γ point, dipole correction) then relaxed it for up to 12 steps, towards 0.12 eV/Å. Atoms tagged 0 stayed where the potentials put them, and those tagged 2 moved as one body. The undoped stacks' and crystalline oxides' values were calculated beforehand in the DFT code, with the same PAW files. A threshold shift is the vacuum step of a blank, which is the same stack with a layer of HfO₂, less this stack's.", "check_against_measurements": "This method missed its check: for six elements, differences between mean shifts were 0.32 V off, where 0.25 was allowed and predicting no change gives 0.44. That supports a large change's direction, and not its size. The other quantities are unchecked. Measured with Sc alone, in other stacks: −0.05 V for a whole film of its oxide, with fixed charge taken out (Adachi et al., ECS Transactions 11(4), 157, 2007). No measured shift was compared for Tl.", "limits": "There is no silicon channel, gate metal or fixed charge, and the layer was put at the interface by hand. The potentials have no explicit long-range electrostatics. PET-MAD's energies favour large dipoles more than r²SCAN's do, so it probably exaggerates differences between layers. The slab's free faces can set its gap. The melt's height is fixed by an assumed volume for each oxide, which the added thickness mostly repeats.", "note": "This is one small glass. Its step scatters from glass to glass by 0.6 to 1.2 V, depending on the layer, so only the mean of many is a prediction. A state's shares are as the DFT code divides it among the atoms, and another division would give other shares.", "zero_of_the_shifts": "The blank only adds HfO₂ to HfO₂, which should shift nothing, yet its vacuum step lies 0.26 ± 0.05 V from that of the stack with no layer, for an unknown cause. So the zero of these shifts is unsure by about that much, and those from the blank were mostly more negative than the measured ones.", "threshold_shift_of_all_cells_V": {"mean": -1.043, "standard_error": 0.072, "cells": 125, "mean_from_the_stack_with_no_layer": -0.776}, "r2SCAN": {"vacuum_step_hafnia_less_silica_eV": 0.337, "slab_gap_eV": 3.226, "highest_filled_state_shares": {"Si": 0.0, "O": 0.92, "Hf": 0.04, "Sc": 0.0, "Tl": 0.04}, "lowest_empty_state_shares": {"Si": 0.02, "O": 0.33, "Hf": 0.04, "Sc": 0.13, "Tl": 0.48}, "threshold_shift_V": -1.845, "largest_force_left_eV_per_angstrom": 0.07, "dopants": {"Sc": {"effective_coordination_number": 4.86, "oxygen_bond_angstrom": 2.087, "share_of_its_oxygens_on_Si": 0.22, "share_of_its_oxygens_on_Hf": 0.78}, "Tl": {"effective_coordination_number": 4.2, "oxygen_bond_angstrom": 2.709, "share_of_its_oxygens_on_Si": 0.38, "share_of_its_oxygens_on_Hf": 0.65}}, "Si_O_Si_bridges": 45, "oxygens_on_one_Si": 6, "O_O_bonds": 0}, "structure_from_the_learned_potentials": {"cell_angstrom": [10.5, 10.5, 29.0], "elements": "Si O O O O O O Si O Si O O Si O Si Si O O O O O O O Si O Si Si Si O Si O O Si O Si O O O Si Si O O O O O O Si Si O O O O O O Si Si O O O O O Si Si O O O O Si O Si O Si O Hf Hf O Hf Hf Hf O O Hf Hf O O Hf Hf O Hf O O O O O O O Hf O Hf Hf O O O Hf O O O O O O Hf O O Hf O O O Hf O O O Hf O O O Hf O Hf O O O O O O O Hf Hf O Hf Hf O O O O Sc Tl Tl Tl Sc O Tl O Tl Tl O O O O", "tags": "00010101010100010110011010101001110000010110100111100011001011001011111012222121222122121121212221111221221122111111122222211221112121211221211111111111111111", "positions_angstrom": [[4.192, 7.309, 6.2], [10.113, 2.678, 6.875], [5.676, 0.878, 5.078], [1.883, 1.988, 11.058], [7.445, 2.252, 6.583], [3.102, 4.67, 11.329], [2.158, 2.069, 6.354], [5.408, 8.072, 11.692], [2.629, 6.923, 5.972], [9.988, 9.84, 13.446], [1.363, 6.406, 8.3], [2.6, 7.223, 10.371], [7.486, 5.762, 8.534], [6.693, 7.176, 8.421], [5.198, 10.013, 5.896], [8.417, 0.286, 9.729], [8.448, 8.192, 6.333], [7.654, 5.313, 10.076], [8.822, 5.943, 12.374], [10.499, 6.681, 5.932], [5.989, 3.708, 5.21], [1.808, 9.928, 10.932], [0.602, 8.618, 9.117], [3.377, 1.341, 7.15], [0.608, 5.811, 13.518], [1.363, 6.176, 6.672], [0.537, 9.986, 9.92], [5.959, 2.256, 5.96], [4.807, 0.012, 14.9], [1.162, 3.162, 7.036], [6.44, 9.789, 6.918], [6.451, 4.799, 12.346], [1.16, 7.192, 9.677], [7.291, 0.66, 10.819], [8.837, 1.728, 7.18], [5.156, 6.067, 5.84], [8.263, 9.516, 8.736], [6.666, 4.734, 7.58], [5.213, 7.354, 9.038], [7.551, 1.133, 12.376], [4.788, 8.552, 5.293], [3.387, 0.665, 12.751], [4.791, 5.97, 9.797], [4.737, 2.256, 7.06], [5.331, 9.326, 12.645], [1.644, 3.34, 8.591], [6.424, 5.077, 5.986], [4.839, 0.183, 13.325], [5.999, 1.277, 12.938], [8.176, 2.591, 12.537], [8.521, 0.043, 13.137], [8.926, 6.031, 7.85], [8.643, 1.626, 8.788], [3.774, 10.405, 6.566], [1.964, 0.616, 12.017], [7.388, 5.864, 11.631], [4.245, 7.67, 7.797], [7.83, 5.786, 5.485], [5.14, 8.532, 10.147], [1.404, 4.589, 6.349], [2.129, 5.05, 16.01], [10.269, 6.707, 12.49], [8.938, 6.659, 6.34], [8.978, 0.225, 6.568], [0.524, 0.887, 9.08], [2.813, 1.052, 8.647], [0.191, 6.661, 10.876], [1.727, 1.926, 9.424], [9.635, 10.247, 10.694], [3.611, 6.112, 10.985], [6.878, 7.4, 11.66], [8.029, 9.513, 7.126], [4.334, 6.96, 12.186], [9.609, 1.587, 23.496], [4.362, 9.421, 22.395], [0.863, 7.982, 23.919], [6.11, 1.586, 23.496], [8.938, 8.466, 16.565], [9.609, 6.837, 23.495], [7.881, 1.482, 19.642], [2.611, 8.304, 22.102], [7.859, 9.424, 22.398], [2.611, 6.833, 23.492], [4.377, 4.526, 20.345], [0.857, 5.541, 23.861], [0.86, 4.17, 22.393], [9.236, 3.1, 18.88], [7.855, 5.543, 23.868], [2.61, 9.005, 19.621], [2.576, 7.059, 19.086], [7.861, 2.736, 23.922], [0.063, 1.82, 19.621], [6.111, 3.056, 22.107], [2.639, 10.426, 18.274], [7.862, 7.985, 23.923], [4.36, 7.982, 23.921], [7.859, 4.173, 22.396], [5.053, 2.009, 19.694], [9.313, 1.432, 15.577], [6.294, 0.278, 19.823], [5.796, 4.557, 15.395], [2.61, 3.054, 22.101], [4.358, 2.732, 23.921], [0.042, 4.981, 15.678], [7.856, 0.294, 23.871], [9.598, 0.334, 21.911], [7.797, 9.481, 20.258], [5.492, 0.224, 17.952], [0.863, 2.732, 23.92], [2.606, 0.329, 21.91], [2.575, 5.096, 19.67], [2.959, 3.535, 18.306], [4.48, 9.448, 20.258], [3.692, 1.612, 18.256], [0.695, 0.403, 12.999], [10.29, 7.038, 15.994], [7.3, 3.385, 17.873], [0.861, 9.42, 22.394], [9.609, 8.308, 22.107], [6.106, 0.333, 21.911], [0.857, 0.291, 23.863], [4.36, 4.171, 22.394], [2.607, 5.579, 21.909], [7.618, 9.99, 16.073], [8.424, 4.888, 15.061], [6.111, 6.834, 23.495], [6.104, 5.582, 21.909], [6.086, 3.761, 19.487], [7.649, 7.017, 17.123], [0.784, 9.422, 20.292], [4.361, 0.291, 23.866], [10.048, 9.927, 15.069], [6.111, 8.307, 22.107], [0.824, 4.475, 20.192], [9.598, 5.583, 21.91], [7.278, 5.082, 16.743], [9.62, 0.12, 19.669], [9.61, 3.058, 22.107], [2.61, 1.584, 23.494], [6.13, 0.774, 16.145], [4.36, 5.54, 23.865], [5.416, 5.032, 17.958], [7.906, 4.199, 20.219], [9.635, 4.573, 17.47], [7.152, 3.817, 14.009], [6.127, 7.225, 19.619], [9.908, 3.673, 11.128], [9.742, 6.634, 19.674], [4.042, 4.268, 16.586], [7.423, 2.092, 15.231], [2.564, 3.9, 13.55], [9.348, 1.598, 17.437], [5.166, 3.277, 10.493], [2.172, 7.631, 15.848], [4.478, 2.248, 16.555], [9.654, 9.309, 18.113], [10.427, 2.967, 15.079], [10.152, 8.317, 12.893]]}, "structure_after_r2SCAN": {"cell_angstrom": [10.5, 10.5, 29.0], "elements": "Si O O O O O O Si O Si O O Si O Si Si O O O O O O O Si O Si Si Si O Si O O Si O Si O O O Si Si O O O O O O Si Si O O O O O O Si Si O O O O O Si Si O O O O Si O Si O Si O Hf Hf O Hf Hf Hf O O Hf Hf O O Hf Hf O Hf O O O O O O O Hf O Hf Hf O O O Hf O O O O O O Hf O O Hf O O O Hf O O O Hf O O O Hf O Hf O O O O O O O Hf Hf O Hf Hf O O O O Sc Tl Tl Tl Sc O Tl O Tl Tl O O O O", "tags": "00010101010100010110011010101001110000010110100111100011001011001011111012222121222122121121212221111221221122111111122222211221112121211221211111111111111111", "positions_angstrom": [[4.192, 7.309, 6.2], [10.113, 2.678, 6.875], [5.676, 0.878, 5.078], [2.059, 1.993, 11.049], [7.445, 2.252, 6.583], [3.179, 4.726, 11.498], [2.158, 2.069, 6.354], [5.439, 8.167, 11.659], [2.629, 6.923, 5.972], [9.977, 10.037, 13.448], [1.363, 6.406, 8.3], [2.589, 7.201, 10.385], [7.486, 5.762, 8.534], [6.693, 7.176, 8.421], [5.198, 10.013, 5.896], [8.422, 0.297, 9.738], [8.448, 8.192, 6.333], [7.652, 5.335, 10.073], [8.814, 6.07, 12.375], [10.499, 6.681, 5.932], [5.989, 3.708, 5.21], [1.802, 9.923, 10.988], [0.7, 8.691, 9.059], [3.377, 1.341, 7.15], [0.578, 6.075, 13.534], [1.363, 6.176, 6.672], [0.554, 10.004, 9.951], [5.959, 2.256, 5.96], [4.911, 0.132, 14.954], [1.162, 3.162, 7.036], [6.44, 9.789, 6.918], [6.413, 4.978, 12.361], [1.168, 7.243, 9.661], [7.322, 0.739, 10.833], [8.837, 1.728, 7.18], [5.156, 6.067, 5.84], [8.263, 9.516, 8.736], [6.666, 4.734, 7.58], [5.213, 7.354, 9.038], [7.518, 1.31, 12.365], [4.788, 8.552, 5.293], [3.394, 0.59, 12.829], [4.784, 5.998, 9.834], [4.737, 2.256, 7.06], [5.432, 9.394, 12.663], [1.644, 3.34, 8.591], [6.424, 5.077, 5.986], [4.891, 0.225, 13.368], [5.963, 1.37, 12.916], [8.059, 2.791, 12.559], [8.532, 0.28, 13.16], [8.926, 6.031, 7.85], [8.643, 1.626, 8.788], [3.774, 10.405, 6.566], [2.017, 0.645, 12.024], [7.405, 5.953, 11.589], [4.245, 7.67, 7.797], [7.83, 5.786, 5.485], [5.125, 8.581, 10.106], [1.404, 4.589, 6.349], [2.188, 5.302, 15.937], [10.222, 6.913, 12.472], [8.938, 6.659, 6.34], [8.978, 0.225, 6.568], [0.531, 0.938, 9.176], [2.813, 1.052, 8.647], [0.144, 6.865, 10.867], [1.762, 1.951, 9.446], [9.624, 10.2, 10.688], [3.632, 6.157, 11.055], [6.904, 7.494, 11.557], [8.029, 9.513, 7.126], [4.351, 7.092, 12.191], [9.812, 2.043, 23.601], [4.565, 9.876, 22.5], [1.066, 8.437, 24.024], [6.313, 2.041, 23.601], [9.071, 8.862, 16.616], [9.812, 7.292, 23.6], [8.067, 1.838, 19.6], [2.814, 8.76, 22.207], [8.062, 9.879, 22.503], [2.814, 7.289, 23.597], [4.578, 4.968, 20.448], [1.06, 5.997, 23.966], [1.064, 4.626, 22.498], [9.336, 3.442, 18.842], [8.058, 5.999, 23.973], [2.808, 9.416, 19.741], [2.77, 7.485, 19.18], [8.065, 3.191, 24.027], [0.186, 2.17, 19.54], [6.314, 3.512, 22.212], [2.812, 10.836, 18.397], [8.065, 8.44, 24.028], [4.563, 8.438, 24.026], [8.062, 4.629, 22.501], [5.261, 2.446, 19.753], [9.281, 1.73, 15.489], [6.461, 0.694, 19.914], [5.818, 4.936, 15.428], [2.814, 3.509, 22.206], [4.561, 3.188, 24.026], [0.068, 5.335, 15.67], [8.059, 0.75, 23.976], [9.802, 0.79, 22.016], [7.962, 9.895, 20.364], [5.631, 0.628, 18.032], [1.066, 3.188, 24.025], [2.809, 0.785, 22.015], [2.784, 5.545, 19.786], [3.155, 3.953, 18.402], [4.689, 9.879, 20.354], [3.86, 2.011, 18.353], [0.684, 0.575, 12.945], [10.379, 7.375, 16.012], [7.396, 3.838, 17.905], [1.064, 9.876, 22.499], [9.812, 8.764, 22.212], [6.309, 0.789, 22.016], [1.06, 0.747, 23.968], [4.563, 4.627, 22.498], [2.81, 6.035, 22.014], [7.767, 10.439, 16.127], [8.44, 5.246, 15.106], [6.314, 7.289, 23.6], [6.308, 6.038, 22.014], [6.242, 4.219, 19.557], [7.729, 7.45, 17.101], [0.982, 9.846, 20.39], [4.564, 0.746, 23.971], [10.099, 10.178, 15.062], [6.314, 8.762, 22.212], [1.049, 4.928, 20.311], [9.801, 6.039, 22.015], [7.283, 5.525, 16.77], [9.797, 0.462, 19.791], [9.813, 3.513, 22.212], [2.814, 2.04, 23.598], [6.153, 1.083, 16.175], [4.563, 5.996, 23.97], [5.497, 5.473, 17.995], [8.082, 4.586, 20.276], [9.809, 4.942, 17.485], [7.157, 4.148, 14.075], [6.361, 7.648, 19.799], [10.343, 3.665, 12.184], [9.915, 6.934, 19.746], [4.124, 4.636, 16.658], [7.377, 2.428, 15.241], [2.721, 3.891, 13.784], [9.47, 2.113, 17.272], [5.199, 3.34, 10.607], [2.25, 7.909, 15.811], [4.562, 2.592, 16.589], [9.777, 9.722, 18.162], [10.354, 3.301, 14.817], [10.074, 8.51, 12.906]]}, "run_times": ["melt and quench of 2 cells with the learned potential PET-MAD, 64 runs (158 atoms): 2,250 to 5,019 s each on 4 vCPUs (AMD EPYC, Intel Xeon).", "r²SCAN relaxation, 125 runs (158 atoms): 89 to 966 s each on 16 vCPUs (AMD EPYC, Intel Xeon).", "HSE06 single point, 4 runs (158 atoms): 521 to 695 s each on 16 vCPUs (AMD EPYC, Intel Xeon)."]}